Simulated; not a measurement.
{"formula": "CrTa2O5N", "space_group": "P2_1", "property": "magnetic ground state among collinear orders", "method": {"name": "r²SCAN+U (U = 1 eV on Cr)", "program": "dft", "known_error": "On oxides and halides with a U in our tests, it told rightly whether a magnet has a net moment or is an antiferromagnet in 158 of 184, missed measured ordered moments by 0.3 μB on average, and gave an order to 10 of 11 that really have none. Its competing phases and elements may have used any of our builds. Put on one zero, their energies agreed within 0.13 meV per atom in nine of ten, but about one magnetic run in fifty ended in another state."}, "notes": ["The moments are spins alone, and a site's is that within a sphere whose radius is about 0.4 of its atom's shortest bond.", "The values with spin–orbit coupling rest on a further run, with no atom moved and the spins started along c. All the others leave it out.", "In our tests on oxides, the gap in r²SCAN with a U missed measured ones by 0.5 eV on average, and was about as often too wide as too narrow."], "caution": "Some of these results are doubtful; see the notes after them.", "values": {"magnetic_order": "antiferromagnetic", "kind_of_order_is_decided_in_this_method": true, "net_moment_μB_per_formula_unit": 0.0, "site_moments_μB": {"Cr": [2.43, -2.43]}, "with_spin_orbit": {"sizes_of_spin_moments_μB": {"Cr": 2.43}}, "without_it_on_the_same_k_points": {"sizes_of_spin_moments_μB": {"Cr": 2.43}}, "list_of_orders": [{"order": "spins opposed in half of the Cr–Cr pairs at 4.70 Å, half at 5.62 Å and all at 5.68 Å", "energy_meV_per_magnetic_atom": -3.6}, {"order": "the ground state's order (spins opposed in none of the Cr–Cr pairs at 4.70 Å, all at 5.62 Å and all at 5.68 Å)", "energy_meV_per_magnetic_atom": -3.3}, {"order": "spins opposed in half of the Cr–Cr pairs at 4.70 Å, half at 5.62 Å and none at 5.68 Å", "energy_meV_per_magnetic_atom": -3.3}, {"order": "spins opposed in half of the Cr–Cr pairs at 4.70 Å, half at 5.62 Å and half at 5.68 Å", "energy_meV_per_magnetic_atom": -3.1}, {"order": "spins opposed in all of the Cr–Cr pairs at 4.70 Å, half at 5.62 Å and half at 5.68 Å", "energy_meV_per_magnetic_atom": -0.8}, {"order": "parallel spins", "energy_meV_per_magnetic_atom": 0}]}, "structure": {"cell": {"a": 4.703, "b": 4.696, "c": 9.168, "beta": 90.42}, "sites": [["Cr", "2a", 0.2473, 0, 0.2527], ["Ta", "2a", 0.2314, 0.0051, 0.9335], ["Ta", "2a", 0.2538, 0.9905, 0.5895], ["O", "2a", 0.0518, 0.1955, 0.4204], ["O", "2a", 0.0604, 0.1969, 0.7462], ["O", "2a", 0.4467, 0.8004, 0.422], ["O", "2a", 0.4472, 0.8071, 0.0867], ["O", "2a", 0.4533, 0.8026, 0.7431], ["N", "2a", 0.0523, 0.2012, 0.0888]], "relaxed_in": "r²SCAN+U (U = 1 eV on Cr)", "starting_structure": "a calculated one from the Alexandria database"}, "ground_state": {"method": "r²SCAN+U", "program": "dft", "energy_above_hull_meV_per_atom": 47}, "notes_on_the_results": {"notes": ["By their coarse meshes of k-points, the list's energies can be several meV off.", "Another structure of this formula, one from the Materials Project in space group Pmn2_1, lies 6 meV per atom below the crystal.", "Spins are parallel out to 4.70 Å, and opposed in all of the Cr–Cr pairs at 5.62 Å and in all at 5.68 Å. The spins form alternating (001) layers, 4.6 Å apart.", "No state is clearly lower than this one, of those found from 11 collinear starts. The list's distances and energies, per Cr, are from rougher runs with fewer k-points, on the structure relaxed from parallel spins. With the full k-points, and relaxed only where that promised a gain, this state lies 3.4 meV per Cr below parallel spins. Relaxing this order promised next to no gain, so its structure is the one to which the parallel start relaxed. The list leaves out further states, from −2.3 up."]}}